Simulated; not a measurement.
{"formula": "Li4TiTcO6", "space_group": "C2", "property": "orbital make-up of the electronic states", "method": {"name": "r²SCAN, with Löwdin's projections of the states", "program": "our DFT code", "known_error": "In our tests on 61 crystals, our DFT code and VASP agreed within 0.05 eV on a centre and 1 point on a share nine times in ten, but another choice of orbitals often changes a share by 10 to 60% of itself, and typically moves a centre by 0.1 eV, or by 0.3 for an early metal's d and 0.7 for a metal's p."}, "notes": ["Our DFT code projects the states on free atoms' orbitals, made orthogonal by Löwdin's method, and our own script averages over energy, so counts and shares are approximate.", "A shell's centre is the mean energy of the middle 80% of its filled states, over all its element's atoms, and its marks are the means around their 10% and 90% points. Its count includes its share of the bonds, so a formally empty shell has one too.", "What a shell has below the lowest energy that is counted, as in the 2s bands of N, O and F, is left out, so its count can be short.", "Energies are from the valence-band top, and states are counted down to −12 eV. A shell may have gaps between its marks, so its centre is a mean and needn't be a level. Weight in a distant band can pull a mark far out, and the centre too.", "The shares of the highest filled and the lowest empty state are means over any states that are degenerate with them. Those within 0.3 eV can differ, since a flatter band nearby can outweigh that state.", "The rest of the states lies in shells that aren't named, such as most elements' outer s, or in no orbital, as between the atoms. Most metals' empty p shells aren't projected on, so their neighbours' counts and shares take in part of that weight.", "The remaining notes are on the crystal's structure and ground state.", "r²SCAN can choose the wrong magnetic order, or give one to a crystal that really has none."], "caution": "The crystal's structure or ground state is in some doubt; see the notes after the results.", "values": {"filled_shells": {"Ti 3d": {"electrons_per_atom": 2.0, "centre_eV": -4.57, "lower_mark_eV": -5.9, "upper_mark_eV": -2.7}, "Tc 4d": {"electrons_per_atom": 4.8, "centre_eV": -3.46, "lower_mark_eV": -6.1, "upper_mark_eV": -0.1}, "O 2p": {"electrons_per_atom": 5.1, "centre_eV": -3.7, "lower_mark_eV": -5.7, "upper_mark_eV": -1.9}}, "shares_within_0.3_eV_of_the_valence_band_top_percent": {"Tc 4d": 55, "O 2p": 40, "Ti 3d": 2, "the rest": 2}, "shares_within_0.3_eV_of_the_conduction_band_bottom_percent": {"Tc 4d": 46, "Ti 3d": 33, "O 2p": 19, "the rest": 2}, "shares_of_the_highest_filled_state_percent": {"Tc 4d": 55, "O 2p": 42, "Ti 3d": 1, "the rest": 2}, "shares_of_the_lowest_empty_state_percent": {"Tc 4d": 43, "Ti 3d": 33, "O 2p": 20, "the rest": 4}}, "structure": {"cell": {"a": 5.096, "b": 8.808, "c": 5.1, "beta": 109.64}, "sites": [["Li", "2a", 0, 0, 0], ["Li", "2a", 0, 0.3178, 0], ["Li", "2a", 0, 0.6565, 0], ["Li", "2b", 0, 0.1583, 0.5], ["Ti", "2b", 0, 0.4906, 0.5], ["Tc", "2b", 0, 0.8254, 0.5], ["O", "4c", 0.2276, 0.6551, 0.7343], ["O", "4c", 0.242, 0.4854, 0.27], ["O", "4c", 0.2473, 0.3357, 0.7312]], "relaxed_in": "r²SCAN", "starting_structure": "a calculated one from the Open Quantum Materials Database"}, "ground_state": {"method": "r²SCAN", "program": "our DFT code", "energy_above_hull_meV_per_atom": 18, "magnetic_order": "antiferromagnetic"}, "notes_on_the_results": {"notes": ["The remaining notes are on the crystal's structure and ground state.", "Without a U, the gap in r²SCAN of a compound with moments on an open d shell can be several times too narrow."]}, "run_times": {"this_property": ["Our DFT code, r²SCAN single point with density of states (24 atoms, 108 k-points, 1,014-point k-mesh for the density of states, spin-polarised): 1.9 min on 16 vCPUs (Intel Xeon)."]}}